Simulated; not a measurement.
{"formula": "Bi2Te2S", "space_group": "R-3m", "property": "point defect", "of": {"defect": "interstitial S"}, "method": {"name": "r²SCAN+rVV10 supercell at one k-point, searched from several starting structures in PBEsol, corrected for its size, and set against HSE06's band edges", "program": "VASP 6.6.1, with our DFT code for the band edges and the permittivity, and pydefect 0.10.1 for the correction", "known_error": "This sort of defect wasn't checked systematically, but donors' levels deeper than 0.1 eV were 0.4 eV from measured ones on average, and anion vacancies' 0.6 eV; formation energies were 0.5 eV off for Schottky and Frenkel pairs, nearly all in halides, and a like calculation of neutral oxygen vacancies was 0.8 eV off."}, "notes": ["Charges from +2 to −2 were calculated, in a supercell of 50 atoms whose images lie 11.3 Å apart. There, at one mean-value k-point, away from Γ, VASP relaxed 17 defect structures with PBEsol, and then, with r²SCAN+rVV10, the best at each charge that the defect held. A relaxation stops, often at its first step in the second functional, once it is predicted to gain under 4 meV more in the first or 8 meV in the second, and that gain is counted. One that runs out of steps may have up to 50 meV left. The size correction (after Kumagai and Oba) uses a static permittivity of 16 to 84 by axis.", "The remaining notes are on the crystal's structure and ground state.", "The ground state's two gaps alone don't show whether spin–orbit coupling has inverted the bands.", "Without spin–orbit coupling, the gap in r²SCAN+rVV10 of a compound of Pb, Bi or Po can be far wider than the real one, as it is in PbTe and Bi₂Te₃.", "With spin–orbit coupling a gap in r²SCAN+rVV10 is usually too narrow, unless the bands are inverted, so it needn't be nearer the real one than the gap without."], "caution": "Some of these results are doubtful; see the notes after them.", "structure": {"cell": {"a": 4.256, "c": 30.538}, "sites": [["Bi", "6c", 0, 0, 0.3901], ["Te", "6c", 0, 0, 0.2185], ["S", "3a", 0, 0, 0]], "relaxed_in": "r²SCAN+rVV10", "starting_structure": "a measured one from the Crystallography Open Database"}, "values": {"host_band_gap_eV": 0.78, "stable_charges": [2, 0], "further_charges_may_be_stable": true, "transition_levels": [{"charges": "+2/0", "above_valence_band_eV": 0.11, "below_conduction_band_eV": 0.67}], "formation_energy_with_fermi_level_at_valence_band_top_eV": {"+2": 1.33, "+1": 1.49, "0": 1.56, "-2": 3.71}, "formation_energy_with_fermi_level_in_mid_gap_eV": 1.56, "growth_for_these_energies": {"favours_the_defect": "most", "chemical_potentials_from_elements_at_0_K_eV": {"S": -0.28}, "in_equilibrium_with": ["elemental Te", "solid Bi₂S₃ from the Materials Project"]}, "opposite_growth": {"chemical_potentials_from_elements_at_0_K_eV": {"S": -0.79}, "in_equilibrium_with": ["solid Bi₂Te₃ from the Materials Project", "solid Bi₄Te₃ from the Materials Project"], "adds_to_formation_energy_eV": 0.5}}, "ground_state": {"method": "r²SCAN+rVV10", "program": "our DFT code", "energy_above_hull_meV_per_atom": 0, "magnetic_order": "none"}, "notes_on_the_results": {"notes": ["Aligned by the mean electrostatic potential, HSE06's valence-band top lies 0.16 eV below r²SCAN+rVV10's, and its conduction-band bottom 0.05 eV above r²SCAN+rVV10's, whose gap is 0.57 eV with the supercell's settings. These values leave out spin–orbit coupling, which narrows the ground state's gap by 0.41 eV. Unless it is said below, a deep level stays put while those edges move, so its depth changes by that edge's shift.", "The level (+2/0) takes more than one electron at once, but there the charge +1 lies 0.04 eV higher, so near that a negative U isn't shown. No negative state was found to be stable in the gap (though the crossing (0/−2) lies only 0.29 eV inside the conduction band).", "At a charge of 0, it has 1 Te at 2.35 Å and 1 Bi at 2.65 Å, and one Te atom has moved 0.9 Å away from it. At a charge of +2, it has 3 Te at 2.47 to 2.70 Å.", "At a charge of −2 it or the atoms near it can rearrange, but the best such structure that was found misses being stable by 0.59 eV where it comes nearest: it has 4 Bi at 2.53 to 2.97 Å and 3 S at 2.98 to 3.03 Å, and one Bi atom has moved 1.1 Å away from it.", "From its element at 0 K, whatever else that would form, it costs 0.28 eV less.", "That near the valence-band top, and at so high a charge, (+2/0) may not lie in the gap at all, given the error of the correction for the cell's size.", "With the Fermi level at the valence-band top, the formation energy is 3.36 eV at a charge of −1. By these runs that charge is never stable, and in a larger cell the defect may not keep it.", "The level (+2/0) lies inside r²SCAN's own valence band, and would leave the gap if it moved with that edge to HSE06's. Only its likeliest places were calculated, so a lower one may have been missed. Only the nearest neighbours are listed, so longer bonds may be left out.", "The remaining notes are on the crystal's structure and ground state.", "Learned potentials relaxed some other structures of this formula and put them higher, and DFT didn't calculate them, so one may still be lower."]}, "run_times": {"this_property": ["Our DFT code, r²SCAN single point, 2 runs (5 atoms): 3 s (64 k-points) and 5 s (338 k-points) on 4 vCPUs (AMD EPYC).", "Our DFT code, r²SCAN single point with band energies, 3 runs (5 atoms): from 3 s (169 k-points, bands at 3 k-points) to 6 s (169 k-points, bands at 88 k-points) on 4 vCPUs, summing to 14 s.", "Our DFT code, HSE06 single point with band energies (5 atoms, 100 k-points, bands at 3 k-points): 28 s on 16 vCPUs (AMD EPYC).", "Our DFT code, r²SCAN DFPT Γ-point phonons, permittivity and Born charges with their ground state (5 atoms, 338 k-points, further k-points of its own for the field's response): 2.3 min on 4 vCPUs (Intel Xeon 6975P-C).", "pydefect, finite-size charge corrections, 16 runs: 2 to 3 s each on 4 vCPUs, summing to 36 s.", "Its runs, timed or not, include those on the perfect crystal, and any on an element, but not those behind its hull of competing phases."]}}